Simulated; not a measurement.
{"formula": "SrMgCl4", "space_group": "I4_1/a", "property": "band gap", "method": {"name": "HSE06, without phonons or spin–orbit coupling, but for the values that name the coupling", "program": "dft"}, "values": {"band_gap_eV": 6.7, "gap_type": "direct", "valence_top_at": "Γ", "conduction_bottom_at": "Γ", "least_direct_gap_eV": 6.7, "band_gap_with_spin_orbit_eV": 6.69}, "structure": {"origin_choice": 2, "cell": {"a": 6.585, "c": 14.195}, "sites": [["Sr", "4a", 0, 0.25, 0.125], ["Mg", "4b", 0, 0.25, 0.625], ["Cl", "16f", 0.1656, 0.0102, 0.2904]], "relaxed_in": "r²SCAN+rVV10", "starting_structure": "a calculated one, made by putting other elements into a structure from the Materials Project or the Crystallography Open Database and relaxing it with the learned potential PET-OMat"}, "ground_state": {"method": "r²SCAN+rVV10", "program": "dft", "energy_above_hull_meV_per_atom": 32, "band_gap_eV": 6.0, "magnetic_order": "none"}, "notes_on_the_results": {"notes": ["The gap with spin–orbit coupling is HSE06's, less the 0.01 eV that the coupling takes from the gap in r²SCAN on this structure."], "on_the_method": {"known_error": "In our tests on 19 halides to which it gave over 6 eV, HSE06 was 2 eV narrower than the measured gap on average."}}, "run_times": {"this_property": ["HSE06 single point with band energies (12 atoms, 16 k-points, bands at 2 k-points): 12 s on 16 vCPUs (Intel Xeon).", "r²SCAN single point, 2 runs (12 atoms): 6 s (32 k-points) and 10 s (128 k-points) on 4 vCPUs (Intel Xeon).", "r²SCAN single point with band energies, 2 runs (12 atoms, 32 k-points): 7 s (bands at 6 k-points) and 16 s (bands at 49 k-points) on 4 vCPUs (Intel Xeon).", "r²SCAN+SOC single point with band energies (12 atoms, 32 k-points, with a search for the band edges over many further k-points): 8 s on 16 vCPUs (Intel Xeon).", "Together these used 7.9 vCPU-minutes.", "Of these, the runs added for a study of the band edges with spin–orbit coupling (methods run: r²SCAN, r²SCAN+SOC) used 4.7 vCPU-minutes.", "A calculation may also rest on runs that weren't added for it."]}}